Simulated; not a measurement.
{"molecule": "WO2Cl", "what": "How chlorodioxotungsten ionises, takes up an electron and breaks into ions, in the gas", "formula": "ClO2W", "about": "Each species is calculated as one molecule in vacuum, in its lowest form found. Molecules are chosen to fill series, and some have never been made.", "series": ["The ions of MO2Cl, in the gas", "The ions of WO2X, in the gas", "The ions of WOₙCl, in the gas", "The ions of WO2Clₙ, in the gas", "Ions by the loss of O from MO2Cl, in the gas", "Ions by the loss of O from WO2X, in the gas", "Ions by the loss of O from WO2Clₙ, in the gas", "Ions by the loss of Cl from MO2Cl, in the gas", "Ions by the loss of X from WO2X, in the gas", "Ions by the loss of Cl from WOₙCl, in the gas"], "method": {"program": "PySCF 2.15.1, with density fitting. Our own code converges most of its orbitals, by direct minimisation, moves the atoms, and does some of its sums in a faster order.", "structures": "Relaxed in ωB97X-D3(BJ) and def2-TZVP (def2-SVP on C and H past 12 atoms), with core potentials beyond Kr, and with diffuse s and p functions for an anion. Differences of its forces gave the harmonic vibrations. Hirshfeld's charges and spins rest on spherical, spin-restricted Hartree–Fock atoms in their ground configurations, with fractional fillings.", "search": "A neutral's shapes, conformers and spins were searched with the learned potential OrbMol-v2, and then with DFT. Each ion was relaxed in its likely spins, first in def2-SVP, from the neutral's structure, from forms that the potential proposed and, with up to 8 atoms, from stretched and bent ones. It's the lowest form that any start reached, even if its bonds changed. Other isomers weren't searched for, and may lie lower.", "energies": "Differences of single points on those structures, with all electrons and scalar relativity (X2C), in x2c-TZVPPall with diffuse s, p and d functions (on H, x2c-TZVPall with a diffuse s). Each electronic state is the lowest found in ωB97X-D3(BJ), and the other methods start from it. Open shells are unrestricted, and so is a singlet where that was found to lower it. The main method is ωB97M-V, whose VV10 term is added after convergence, and B2GP-PLYP is a double hybrid. Each species has the spin that is lowest in ωB97M-V, unless all three other functionals put another lower. PBE0, and r²SCAN more so, tend to spread a hole or an extra electron too widely, which makes such ions too stable. An anion counts only if it holds its electron, in ωB97M-V and at its own structure, since the energy of one that doesn't depends on the basis.", "CCSD(T)": "On BHandHLYP's determinant of the same state, in x2c-QZVPPall with diffuse s to f functions (on H, x2c-TZVPPall with diffuse s and p). The empty orbitals are cut to the natural ones with fillings over about 10⁻⁴, and MP2 adds the rest. The valence is correlated, with the outer core of groups 1 to 12 and the filled d shell of groups 13 and 14. It isn't extrapolated to a complete basis.", "shared_terms": "Every method's value includes the same spin–orbit shift, from two-component X2C with Boettger's screening, in a split-valence basis, with 30% exact and 70% non-collinear Slater exchange, whose spin part is scaled where a transition metal's spin would otherwise change. In tests that scaling itself lowered a state by up to 0.14 eV (2% of an ionisation energy), and which states had it isn't recorded. The shift can also miss much of a degenerate level's lowering, which matters most in small radicals of heavy metals. Adiabatic values and thresholds are for 0 K, with the same unscaled zero-point energies. Vertical ones have none. An affinity is positive where the anion lies below the neutral.", "neutrals_whose_search_was_refined_in_PBE0-D3(BJ)_in_dft": ["WO2Cl", "WO2"]}, "checks_against_measurements": ["On 24 measured vertical ionisation energies of transition metals' compounds (d⁰ and d¹⁰ halides and oxides, metallocenes and two carbonyls), ωB97M-V is off by a mean of 0.22 eV (2.3%), which passes the limit of 5% that was set beforehand, as do its trends. It had no case like this one, so this counts as unchecked.", "On 23 measured adiabatic ionisation energies of transition metals' compounds (small oxides, carbonyls, Cp compounds and three monofluorides), ωB97M-V is off by a mean of 0.22 eV (2.9%), which passes the limit of 5% that was set beforehand, as do its trends. It had no case like this one, so this counts as unchecked.", "On 36 measured adiabatic electron affinities of transition metals' compounds (mostly oxides and carbonyls, with only two halides), ωB97M-V is off by a mean of 0.20 eV (9.8%), which passes the limit of 12% that was set beforehand, as do its trends. It had no case like this one, so this counts as unchecked.", "On 14 measured vertical detachment energies (two thirds of them of metal halides' closed-shell anions), ωB97M-V is off by a mean of 0.13 eV (2.7%), but that is too few to judge. It gave no value for 1 more. Its mean signed error is -2.0%, and its largest is 0.22 eV. Its differences between related molecules are 17% off, and 5 of the 5 that are clearly not zero have the right sign. The other methods' mean errors are PBE0-D3(BJ) 11.1% on 14, r²SCAN-D4 15.0% on 14, B2GP-PLYP-D3(BJ) 5.4% on 14, CCSD(T) 1.2% on 14.", "On 16 measured thresholds of dissociative ionisation (of halomethanes, three hydrides and three carbonyls), ωB97M-V is off by a mean of 0.25 eV (2.1%), which passes the limit of 3% that was set beforehand, as do its trends. It had no case like this one, so this counts as unchecked.", "Vertical affinities and the other thresholds have no check of their own."], "check_of_the_search": "120 of these molecules, of up to 25 atoms, were drawn at random and calculated again from other starts, with twice the search. Of 63 main-group ones, 59 kept their ionisation energies and adiabatic affinity within 0.05 eV (about 0.5% of an ionisation energy), and in 1 a value changed by over 0.2 eV or only one search found the ion. Of 57 with a transition metal, 54 kept their ionisation energies and adiabatic affinity within 0.05 eV (about 0.5% of an ionisation energy), and in none a value changed by over 0.2 eV or only one search found the ion.", "check_in_a_second_code": "Psi4 1.11 repeated ωB97M-V's single points for 56 small molecules drawn at random, from its own first guess and with no search for the electronic state. Of 99 adiabatic ionisation energies and affinities, 88 agree within 0.02 eV (about 0.2% of an ionisation energy, or 1% of an affinity), and 9 differ by over 0.1 eV. In 8 of those Psi4's total energies are the higher, as they would be if it stopped in a higher state. The median difference is 0.3 meV. ", "doubts": ["Some of these results are doubtful; see the notes after them."], "ionisation": {"vertical_ionisation_energy": {"eV": {"ωB97M-V": 10.11, "PBE0-D3(BJ)": 10.09, "r²SCAN-D4": 10.03, "B2GP-PLYP-D3(BJ)": 9.8, "CCSD(T)": 9.92}, "agreement": "They agree on its sign, and span 0.31 eV (3% of ωB97M-V's).", "of_which_eV": {"spin–orbit": 0.01}}, "adiabatic_ionisation_energy": {"eV": {"ωB97M-V": 9.59, "PBE0-D3(BJ)": 9.48, "r²SCAN-D4": 9.42, "B2GP-PLYP-D3(BJ)": 9.27, "CCSD(T)": 9.43}, "agreement": "They agree on its sign, and span 0.32 eV (3% of ωB97M-V's).", "of_which_eV": {"zero-point": 0.03, "spin–orbit": -0.01}}, "the_ion's_relaxation_from_the_neutral's_structure_in_ωB97M-V_eV": -0.52, "the_orbital_that_is_emptied_in_ωB97M-V": {"percent_on": {"W 5d": 57, "W 6s": 27, "O 2p": 11}, "rms_radius_Å": 1.4, "without_that_electron_it_is_a": "singlet"}}, "attachment": {"vertical_electron_affinity": {"eV": {"ωB97M-V": 2.45, "PBE0-D3(BJ)": 2.3, "r²SCAN-D4": 2.19, "B2GP-PLYP-D3(BJ)": 2.31, "CCSD(T)": 2.4}, "agreement": "They agree on its sign, and span 0.26 eV (11% of ωB97M-V's).", "of_which_eV": {"spin–orbit": 0.05}}, "adiabatic_electron_affinity": {"eV": {"ωB97M-V": 2.63, "PBE0-D3(BJ)": 2.44, "r²SCAN-D4": 2.35, "B2GP-PLYP-D3(BJ)": 2.52, "CCSD(T)": 2.62}, "agreement": "They agree on its sign, and span 0.28 eV (11% of ωB97M-V's).", "of_which_eV": {"zero-point": 0.01, "spin–orbit": 0.03}}, "anion's_vertical_detachment_energy": {"eV": {"ωB97M-V": 2.74, "PBE0-D3(BJ)": 2.57, "r²SCAN-D4": 2.46, "B2GP-PLYP-D3(BJ)": 2.6, "CCSD(T)": 2.66}, "agreement": "They agree on its sign, and span 0.28 eV (10% of ωB97M-V's).", "of_which_eV": {"spin–orbit": 0.05}}, "the_ion's_relaxation_from_the_neutral's_structure_in_ωB97M-V_eV": -0.17, "the_extra_electron's_orbital_in_the_relaxed_anion_in_ωB97M-V": {"percent_on": {"W 5d": 61, "W 6s": 34, "O 2p": 4}, "rms_radius_Å": 1.6, "without_that_electron_it_is_a": "doublet"}}, "breaking": {"a_threshold_is": "The least energy that an electron has to bring, for two parts at rest in their lowest forms. An ion can appear later than that, since no barrier or rate of breaking is calculated, and attachment happens only at the molecule's resonances, which aren't calculated either. A negative threshold means that the step gives out energy. To break a bond into neutrals or an ion pair, an electron usually has to excite the molecule first, which can take several eV more than the energy given. Only the breaks that are listed were calculated, and another, such as one within a ligand or the loss of H2 or HX, may need less.", "breaks": [{"parts": [{"species": "WOCl", "name": "chlorooxotungsten", "spins": {"WOCl": "quartet", "WOCl⁺": "triplet", "WOCl⁻": "triplet"}, "in_ωB97M-V_eV": {"adiabatic ionisation energy": 8.53, "adiabatic electron affinity": 1.97}}, {"species": "O", "name": "oxygen atom", "spins": {"O": "triplet", "O⁺": "quartet", "O⁻": "doublet"}, "in_ωB97M-V_eV": {"adiabatic ionisation energy": 13.79, "adiabatic electron affinity": 1.47}}], "thresholds": [{"bond dissociation energy at 0 K": "WO2Cl → WOCl + O", "eV": {"ωB97M-V": 6.99, "PBE0-D3(BJ)": 6.93, "r²SCAN-D4": 7.33, "B2GP-PLYP-D3(BJ)": 7.31, "CCSD(T)": 7.11}, "agreement": "They agree on its sign, and span 0.40 eV (6% of ωB97M-V's).", "of_which_eV": {"zero-point": -0.1, "spin–orbit": 0.03}}, {"dissociative ionisation": "e⁻ + WO2Cl → WOCl⁺ + O + 2 e⁻", "eV": {"ωB97M-V": 15.52, "PBE0-D3(BJ)": 15.46, "r²SCAN-D4": 15.8, "B2GP-PLYP-D3(BJ)": 15.7, "CCSD(T)": 15.64}, "agreement": "They agree on its sign, and span 0.34 eV (2% of ωB97M-V's).", "of_which_eV": {"zero-point": -0.08, "spin–orbit": 0.0}, "dissociation_energy_of_WO2Cl⁺_into_these_in_ωB97M-V_eV": 5.93}, {"dissociative ionisation": "e⁻ + WO2Cl → WOCl + O⁺ + 2 e⁻", "eV": {"ωB97M-V": 20.77, "PBE0-D3(BJ)": 20.76, "r²SCAN-D4": 21.02, "B2GP-PLYP-D3(BJ)": 20.96, "CCSD(T)": 20.62}, "agreement": "They agree on its sign, and span 0.40 eV (2% of ωB97M-V's).", "of_which_eV": {"zero-point": -0.1, "spin–orbit": 0.03}, "dissociation_energy_of_WO2Cl⁺_into_these_in_ωB97M-V_eV": 11.19}, {"dissociative attachment": "e⁻ + WO2Cl → WOCl⁻ + O", "eV": {"ωB97M-V": 5.02, "PBE0-D3(BJ)": 5.27, "r²SCAN-D4": 5.83, "B2GP-PLYP-D3(BJ)": 5.45, "CCSD(T)": 5.22}, "agreement": "They agree on its sign, and span 0.81 eV (16% of ωB97M-V's).", "of_which_eV": {"zero-point": -0.11, "spin–orbit": 0.0}, "dissociation_energy_of_WO2Cl⁻_into_these_in_ωB97M-V_eV": 7.64}, {"dissociative attachment": "e⁻ + WO2Cl → WOCl + O⁻", "eV": {"ωB97M-V": 5.52, "PBE0-D3(BJ)": 5.56, "r²SCAN-D4": 5.84, "B2GP-PLYP-D3(BJ)": 5.93, "CCSD(T)": 5.72}, "agreement": "They agree on its sign, and span 0.41 eV (7% of ωB97M-V's).", "of_which_eV": {"zero-point": -0.1, "spin–orbit": 0.03}, "dissociation_energy_of_WO2Cl⁻_into_these_in_ωB97M-V_eV": 8.14}, {"ion pair": "e⁻ + WO2Cl → WOCl⁺ + O⁻ + e⁻", "eV": {"ωB97M-V": 14.05, "PBE0-D3(BJ)": 14.09, "r²SCAN-D4": 14.31, "B2GP-PLYP-D3(BJ)": 14.33, "CCSD(T)": 14.25}, "agreement": "They agree on its sign, and span 0.28 eV (2% of ωB97M-V's).", "of_which_eV": {"zero-point": -0.08, "spin–orbit": 0.0}}]}, {"parts": [{"species": "WO2", "name": "tungsten dioxide", "spins": {"WO2": "singlet", "WO2⁺": "doublet", "WO2⁻": "doublet"}, "in_ωB97M-V_eV": {"adiabatic ionisation energy": 8.83, "adiabatic electron affinity": 2.18}}, {"species": "Cl", "name": "chlorine atom", "spins": {"Cl": "doublet", "Cl⁺": "triplet", "Cl⁻": "singlet"}, "in_ωB97M-V_eV": {"adiabatic ionisation energy": 12.99, "adiabatic electron affinity": 3.59}}], "thresholds": [{"bond dissociation energy at 0 K": "WO2Cl → WO2 + Cl", "eV": {"ωB97M-V": 4.85, "PBE0-D3(BJ)": 4.89, "r²SCAN-D4": 4.97, "B2GP-PLYP-D3(BJ)": 4.89, "CCSD(T)": 4.76}, "agreement": "They agree on its sign, and span 0.21 eV (4% of ωB97M-V's).", "of_which_eV": {"zero-point": -0.04, "spin–orbit": -0.05}}, {"dissociative ionisation": "e⁻ + WO2Cl → WO2⁺ + Cl + 2 e⁻", "eV": {"ωB97M-V": 13.68, "PBE0-D3(BJ)": 13.61, "r²SCAN-D4": 13.67, "B2GP-PLYP-D3(BJ)": 13.48, "CCSD(T)": 13.44}, "agreement": "They agree on its sign, and span 0.24 eV (2% of ωB97M-V's).", "of_which_eV": {"zero-point": -0.03, "spin–orbit": -0.04}, "dissociation_energy_of_WO2Cl⁺_into_these_in_ωB97M-V_eV": 4.09}, {"dissociative ionisation": "e⁻ + WO2Cl → WO2 + Cl⁺ + 2 e⁻", "eV": {"ωB97M-V": 17.83, "PBE0-D3(BJ)": 17.86, "r²SCAN-D4": 18.0, "B2GP-PLYP-D3(BJ)": 17.78, "CCSD(T)": 17.66}, "agreement": "They agree on its sign, and span 0.34 eV (2% of ωB97M-V's).", "of_which_eV": {"zero-point": -0.04, "spin–orbit": -0.02}, "dissociation_energy_of_WO2Cl⁺_into_these_in_ωB97M-V_eV": 8.25}, {"dissociative attachment": "e⁻ + WO2Cl → WO2⁻ + Cl", "eV": {"ωB97M-V": 2.67, "PBE0-D3(BJ)": 2.8, "r²SCAN-D4": 2.88, "B2GP-PLYP-D3(BJ)": 2.93, "CCSD(T)": 2.69}, "agreement": "They agree on its sign, and span 0.26 eV (10% of ωB97M-V's).", "of_which_eV": {"zero-point": -0.06, "spin–orbit": -0.26}, "dissociation_energy_of_WO2Cl⁻_into_these_in_ωB97M-V_eV": 5.29}, {"dissociative attachment": "e⁻ + WO2Cl → WO2 + Cl⁻", "eV": {"ωB97M-V": 1.26, "PBE0-D3(BJ)": 1.37, "r²SCAN-D4": 1.4, "B2GP-PLYP-D3(BJ)": 1.38, "CCSD(T)": 1.23}, "agreement": "They agree on its sign, and span 0.17 eV (13% of ωB97M-V's).", "of_which_eV": {"zero-point": -0.04, "spin–orbit": -0.01}, "dissociation_energy_of_WO2Cl⁻_into_these_in_ωB97M-V_eV": 3.89}, {"ion pair": "e⁻ + WO2Cl → WO2⁺ + Cl⁻ + e⁻", "eV": {"ωB97M-V": 10.09, "PBE0-D3(BJ)": 10.09, "r²SCAN-D4": 10.1, "B2GP-PLYP-D3(BJ)": 9.97, "CCSD(T)": 9.92}, "agreement": "They agree on its sign, and span 0.18 eV (2% of ωB97M-V's).", "of_which_eV": {"zero-point": -0.03, "spin–orbit": 0.0}}]}], "notes": ["In ωB97M-V the lowest dissociative ionisation here is e⁻ + WO2Cl → WO2⁺ + Cl + 2 e⁻, at 13.68 eV. It's the lowest in the other methods too.", "In ωB97M-V the lowest dissociative attachment here is e⁻ + WO2Cl → WO2 + Cl⁻, at 1.26 eV. It's the lowest in the other methods too."]}, "structures": [{"species": "WO2Cl", "spin": "doublet", "⟨S²⟩_in_ωB97M-V": 0.76, "in_ωB97X-D3(BJ)": {"parts": [{"part": "W", "count": 1, "Hirshfeld_charge_e": 0.77, "Hirshfeld_spin": 0.98}, {"part": "O", "count": 2, "distances_Å": {"W–O": 1.696}, "Hirshfeld_charge_e": -0.32, "Hirshfeld_spin": 0.0}, {"part": "Cl", "count": 1, "distances_Å": {"W–Cl": 2.27}, "Hirshfeld_charge_e": -0.12, "Hirshfeld_spin": 0.01}], "angles_degrees": {"Cl–W–O": [120], "O–W–O": [111]}, "zero_point_energy_eV": 0.193, "harmonic_wavenumbers_cm⁻¹": "93 162 320 438 1021 1078", "atoms_Å": "W 0.000 0.000 0.000; O 1.054 -0.902 -0.976; O 0.323 1.660 -0.126; Cl -0.782 -0.868 1.946"}}, {"species": "WO2Cl⁺", "spin": "singlet", "spins_relaxed": ["singlet", "triplet"], "starts_relaxed": {"by the learned potential": 24, "by DFT": 9}, "in_ωB97X-D3(BJ)": {"parts": [{"part": "W", "count": 1, "Hirshfeld_charge_e": 1.25}, {"part": "O", "count": 2, "distances_Å": {"W–O": 1.665}, "Hirshfeld_charge_e": -0.17}, {"part": "Cl", "count": 1, "distances_Å": {"W–Cl": 2.191}, "Hirshfeld_charge_e": 0.1}], "angles_degrees": {"Cl–W–O": [107], "O–W–O": [105]}, "zero_point_energy_eV": 0.219, "harmonic_wavenumbers_cm⁻¹": "217 223 388 488 1078 1134", "atoms_Å": "W 0.000 0.000 0.000; O 0.160 -0.924 -1.376; O -0.507 1.487 -0.550; Cl -1.661 -0.850 1.148"}}, {"species": "WO2Cl⁻", "spin": "singlet", "spins_relaxed": ["singlet", "triplet"], "electronic_energies_of_other_low_spins_over_this_one_eV": {"triplet": {"ωB97M-V": 0.47, "PBE0-D3(BJ)": 0.37, "r²SCAN-D4": 0.39, "B2GP-PLYP-D3(BJ)": 0.6}}, "starts_relaxed": {"by the learned potential": 40, "by DFT": 16}, "in_ωB97X-D3(BJ)": {"parts": [{"part": "W", "count": 1, "Hirshfeld_charge_e": 0.21}, {"part": "O", "count": 2, "distances_Å": {"W–O": 1.725}, "Hirshfeld_charge_e": -0.46}, {"part": "Cl", "count": 1, "distances_Å": {"W–Cl": 2.332}, "Hirshfeld_charge_e": -0.29}], "angles_degrees": {"Cl–W–O": [123], "O–W–O": [114]}, "zero_point_energy_eV": 0.179, "harmonic_wavenumbers_cm⁻¹": "113 144 283 383 951 1019", "atoms_Å": "W 0.000 0.000 0.000; O 0.799 -0.940 -1.206; O 0.089 1.700 -0.280; Cl -1.093 -0.936 1.835"}}], "notes_on_the_results": {"doubts": ["CCSD(T) is unsure, since its triples move it by 0.67 eV for e⁻ + WO2Cl → WOCl + O⁺ + 2 e⁻ (and over 0.6 eV for 1 more threshold).", "The methods disagree on the spin of WOCl⁻: the singlet is lower in r²SCAN-D4, by up to 0.07 eV. The relaxed WOCl⁻ is taken as the triplet in every method.", "In ωB97M-V, WO2 is a mixture of spins (⟨S²⟩ is 0.44, against 0.00 for a pure singlet), and no energy is corrected for that.", "In the reference determinant of CCSD(T), WO2⁻ is a mixture of spins (⟨S²⟩ is 1.09, against 0.75 for a pure doublet), which makes CCSD(T) and B2GP-PLYP-D3(BJ) less sure."]}, "run_times": ["ωB97X-D3(BJ) relaxations of a neutral species, with its vibrations, and its single points in four functionals and with spin–orbit coupling, and its ions at that structure, its Hartree–Fock orbitals and its dipole in small fields, in PySCF, 5 runs (1 to 4 atoms): 20 to 567 s each on 4 vCPUs (AMD EPYC).", "CCSD(T) in a quadruple-zeta basis, in PySCF, 6 runs (4 atoms): 81 to 459 s each on 16 vCPUs (AMD EPYC).", "search over the ions' shapes, conformers and spins, with the learned potential OrbMol-v2, 3 runs (3 to 4 atoms): 17 to 30 s each on 4 vCPUs (AMD EPYC).", "ωB97X-D3(BJ) relaxations of a cation, with its vibrations, and its single points in four functionals and with spin–orbit coupling, in PySCF, 5 runs (1 to 4 atoms): 7 to 815 s each on 4 vCPUs (AMD EPYC, Intel Xeon).", "ωB97X-D3(BJ) relaxations of an anion, with its vibrations, and its single points in four functionals and with spin–orbit coupling, in PySCF, 5 runs (1 to 4 atoms): 10 to 837 s each on 4 vCPUs (AMD EPYC).", "search over shapes, conformers and spins, with the learned potential OrbMol-v2 (3 atoms): 11 s on 4 vCPUs (Intel Xeon).", "CCSD(T) in a quadruple-zeta basis, in PySCF, 9 runs (3 atoms): 132 to 585 s each on 8 vCPUs (AMD EPYC).", "CCSD(T) in a quadruple-zeta basis, in PySCF, 6 runs (1 atoms): 5 to 10 s each on 4 vCPUs (AMD EPYC)."]}